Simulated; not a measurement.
{"formula": "Li2Pt3B", "space_group": "P4_332", "property": "relaxed structure and ground state", "method": {"name": "BEEF-vdW", "program": "VASP 6.6.1", "in_general": "The crystal is relaxed with density functional theory in VASP, a plane-wave PAW code, using BEEF-vdW, a nonlocal van der Waals functional that was trained on molecules, solids and surfaces, with spin. DFT starts from a learned potential's guess (PET-MAD or PET-OMat) where that lies near the starting structure, and from the starting structure too where the guess goes far. A few collinear magnetic orders are tried wherever a moment survives, and the relaxation keeps the starting symmetry unless such an order lowers it. All this is at 0 K, for perfectly ordered crystals, without zero-point energy, spin–orbit coupling or a Hubbard U. VASP gives the energies, forces and stresses, and our own optimiser moves the atoms and the cell, with the stress corrected for the finite cutoff."}, "values": {"volume_Å3_per_atom": 13.52, "density_g_per_cm3": 12.48, "formation_energy_eV_per_atom": -0.559, "band_gap_eV": 0.0, "magnetic_order": "none"}, "structure": {"cell": {"a": 6.872}, "sites": [["Li", "8c", 0.4456, 0.4456, 0.4456], ["Pt", "12d", 0.125, 0.6907, 0.5593], ["B", "4a", 0.125, 0.125, 0.125]], "relaxed_in": "BEEF-vdW", "starting_structure": "a measured one from the Crystallography Open Database", "before_relaxation": {"space_group": "P4_332", "cell": {"a": 6.755}, "sites": [["Li", "8c", 0.457, 0.457, 0.457], ["Pt", "12d", 0.125, 0.6921, 0.5579], ["B", "4a", 0.125, 0.125, 0.125]]}}, "measured": ["Measured at an unlisted temperature: a = 6.755 Å (Eibenstein and Jung, Journal of Solid State Chemistry, 1997; COD 1511225). The relaxed volume is 5.3% larger. In the measured cell, the relaxed fractional coordinates put every atom within 0.14 Å of its measured place. One Pt atom's 2 nearest Li in the measured crystal lie at a mean of 2.63 Å, and in the relaxed one the same atoms lie at a mean of 2.79 Å. Either the calculation or the measurement may be at fault, since published coordinates are often much less sure than the cell."], "notes_on_the_results": {"notes": ["Relaxed Li₂Pt₃B: space group P4_332, 24 atoms in the primitive cell, 13.52 Å³ per atom, 12.48 g/cm³", "Neighbours: Li has 3 Li at 2.62 Å and 9 Pt (3 at 2.79, 3 at 2.86 and 3 at 2.88 Å). Pt has 2 B at 2.18 Å (149° apart), 6 Li (2 at 2.79, 2 at 2.86 and 2 at 2.88 Å) and 4 Pt at 2.80 Å. B has 6 Pt at 2.18 Å.", "Formation energy: −0.559 eV per atom, from bcc Li (space group Im-3m), fcc Pt (space group Fm-3m, ferromagnetic in BEEF-vdW, unlike the real metal) and α-rhombohedral B (space group R-3m).", "Magnetism: no moments. No lower state came from starting with parallel spins.", "Band gap (BEEF-vdW): none, so it is a metal. The density of states at the Fermi level, averaged over about 0.1 eV, is 0.37 per eV per atom."]}, "run_times": {"this_calculation": ["VASP, BEEF-vdW single point, 4 runs (24 atoms): from 33 s (5×5×5 k-mesh, light settings) to 1.7 min (128 k-points) on 32 vCPUs, summing to 4.9 min.", "The learned potential PET-OMat, finite-difference Hessian to precondition DFT's relaxation (24 atoms): 9 s on 4 vCPUs (AMD EPYC).", "VASP, BEEF-vdW relaxation (24 atoms, 54 k-points, 4 steps): 2.3 min on 32 vCPUs (Intel Xeon).", "VASP, BEEF-vdW single point with band energies (24 atoms, 128 k-points, bands at 36 k-points): 3.5 min on 32 vCPUs (AMD EPYC).", "Together these used 5.7 vCPU-hours."]}}